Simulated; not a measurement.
{"property": "how strain changes a hop's barrier", "host": "rhombohedral LaAlO3", "formula": "LaAlO3", "defect": "an interstitial Cr", "symbol": "Cr_i", "method": "Plane-wave PAW DFT, in a supercell of 160 sites with one k-point away from Γ, Gaussian smearing of 0.01 eV and no symmetry, at 0 K and without vibrations, dispersion or spin–orbit coupling. The starts are the lowest form and the highest saddle of the lowest path for long-range travel that a search with elastic bands had found in r²SCAN, without strain and with an older build. r²SCAN relaxed the atoms to 0.005 eV/Å without strain, and to 0.01 at each strain of the series. The saddle, to twice those forces, came from a minimum-mode search that tested its curvature and order once but not its ends, and was mostly followed by relaxations across that mode and our own Newton steps along it. HSE06 and PBEsol each moved the atoms again, without strain. Each method has its own lattice and elastic constants, and its cutoff's middle is 570 eV in r²SCAN, 510 eV in HSE06 and 510 eV in PBEsol. Each relaxed cell was searched for lower electronic states, with an open shell's net spin held. A strained one starts from the unstrained structure and magnetic order, so another form may come lower under strain. Dipoles come from the stress less the perfect supercell's, averaged over the defect's own symmetry. Charged formation energies have Kumagai and Oba's correction, with r²SCAN's static permittivity and its slope in the strain. Their dipoles take the band edge's own slope, in place of the program's estimated offset. A barrier is a plain difference of energies.", "known_error": "This kind missed its check against measurements. The main methods missed five measured migration volumes, all small, by 93% of their mean size on average. Only one was in a host with a gap, germanium, where r²SCAN has the right sign but over twice the size. No saddle's anisotropy was checked. A migration volume can depend on the supercell's size, mostly in oxides and Ge. In r²SCAN a larger supercell changed 13 of 77 migration volumes by over 10% and 0.5 Å³, with a median of 19% among those. Ten of them were among the 32 in oxides, and two among the five in Ge.", "definitions": "Strain and stress are positive in tension. The conventional cell's a lies along x and its b in the plane of x and y, and tensors are listed as xx, yy, zz, yz, xz and xy. The elastic dipole is minus the formation energy's slope in the strain, with the atoms' chemical potentials fixed. The relaxation volume is that energy's slope in the pressure, where 1 Å³ is 6.24 meV/GPa. It's the crystal's change of volume at a fixed number of sites. An atom's listed neighbours are only its nearest, and may leave out bonds that are over about a tenth longer. A charged defect's values depend on where its electrons go, and have the Fermi level tied to the valence band's top unless they name the conduction band. Where a strain splits either edge, dipoles and slopes take its mean. The barrier is the saddle's energy over the lowest form's, which needn't lie beside it, and leaves out the defect's formation. The migration dipole is the saddle's less the mean over the lowest form's orientations, and a positive migration volume means that pressure raises the barrier. Under biaxial strain the crystal is a film on the named plane with a free face, and under uniaxial stress a bar along the named direction with free sides, both by linear elasticity. Slopes are for the printed orientation under each equivalent plane or direction. The series takes at each sign the one that lowers the energy most, as if the defect could turn, and does so for the form and the saddle separately, so it gives the easiest copy of this hop, which needn't be enough for long-range travel. The barrier's slopes hold only while a strain splits the lowest form's orientations by less than kT.", "notes": ["This host's stress is far from linear in a strain of 1%, so its elastic constants, and the volumes and slopes that rest on them, are rough.", "Another saddle on the path lay within 0.15 eV of this one, and could become the highest under strain.", "This charge needn't be the stable one at a given Fermi level.", "All the methods share a supercell and k-point that needn't have the host's symmetry. Where an unpaired electron has nearly equal orbitals to choose from, that can pick one or turn the dipole.", "At a uniaxial strain of -1% in r²SCAN, the lowest form may have changed its form, as its energy is 16 meV higher than the stresses account for.", "The series has no value for the lowest form at a biaxial strain of -2% and a biaxial strain of -1%, since the whole supercell distorted, so the strained host may not be stable around it.", "At a uniaxial strain of +1% in r²SCAN, the saddle may have changed its form, as its energy is 18 meV higher than the stresses account for.", "The series has no value for the saddle at a biaxial strain of -2%, since the whole supercell distorted, so the strained host may not be stable around it."], "host_crystal": {"space_group": "R-3c", "a_b_c_Å": {"r²SCAN": [5.369, 5.369, 13.111], "HSE06": [5.359, 5.359, 13.07], "PBEsol": [5.354, 5.354, 13.05]}, "volume_per_atom_Å3": {"r²SCAN": 10.91, "HSE06": 10.83, "PBEsol": 10.8}, "bulk_modulus_GPa": {"r²SCAN": 200, "HSE06": 200, "PBEsol": 195}, "elastic_constants_in_r²SCAN_GPa": {"C11": 335, "C12": 164, "C13": 95, "C14": 47, "C24": -47, "C33": 427, "C44": 114, "C56": 47, "C66": 86}, "band_gap_eV": {"r²SCAN": 4.39, "HSE06": 5.46, "PBEsol": 3.94}, "gap_under_pressure_meV_per_GPa": {"r²SCAN": -5.9, "HSE06": -9.1, "PBEsol": -7.3}}, "lowest_form": {"charge": 2, "net_spin_μB": 4, "structure_in_r²SCAN": {"point_group_within_0.04_Å": "-1", "in_words": "One Cr lies between the sites, with 4 O at 1.92 Å, 2 La at 2.48 Å and 4 Al at 2.73 to 2.74 Å. The host's other largest moves are La by 0.58 Å and La by 0.58 Å. The largest moments, in μB, are 3.11 on Cr, 0.18 on La and 0.18 on La.", "nearest_atoms_Å": ["Cr 0.00 0.00 0.00", "O 0.09 1.51 1.18", "O -0.09 -1.51 -1.18", "O 1.45 0.73 -1.03", "O -1.45 -0.73 1.02", "La -1.74 1.03 -1.42", "La 1.74 -1.03 1.42", "Al 1.37 -0.79 -2.23", "Al 1.37 2.37 0.00", "Al -1.37 -2.37 0.00", "Al -1.37 0.79 2.23"]}, "Bader_charges_and_volumes_in_r²SCAN": "Cr +1.34 e and 8.0 Å³; the perfect host's Al +2.60 e and 3.0 Å³; the perfect host's La +2.14 e and 16.6 Å³; the perfect host's O -1.58 e and 11.6 Å³", "elastic_dipole_eV": {"r²SCAN": [22.8, 18.8, 26.3, -4.3, 8.6, -2.3], "HSE06": [22.6, 19.2, 27.9, -4.5, 9.1, -1.3], "PBEsol": [19.6, 18.3, 26.7, -3.5, 7.5, 0.0]}, "relaxation_volume_Å3": {"r²SCAN": 18.0, "HSE06": 18.5, "PBEsol": 17.6}, "relaxation_volume_with_the_Fermi_level_at_the_conduction_band_Å3": {"r²SCAN": 16.1, "HSE06": 15.6, "PBEsol": 15.2}}, "saddle": {"charge": 2, "net_spin_μB": 4, "structure_in_r²SCAN": {"point_group_within_0.04_Å": "2", "in_words": "One Cr lies between the sites, with 1 O at 1.86 Å, 4 O at 2.02 Å, 1 La at 2.27 Å and 2 Al at 2.45 Å. The host's other largest moves are La by 0.77 Å, O by 0.51 Å and O by 0.40 Å. The largest moments, in μB, are 2.98 on Cr, 0.37 on La and 0.16 on O.", "nearest_atoms_Å": ["Cr 0.00 0.00 0.00", "O -1.86 0.00 0.00", "O 0.08 2.01 -0.14", "O 0.06 0.53 1.95", "O 0.06 -0.53 -1.95", "O 0.08 -2.01 0.14", "La 2.27 0.00 0.00", "Al -1.37 1.66 1.17", "Al -1.37 -1.66 -1.17", "O 4.42 0.00 0.00"]}, "Bader_charges_and_volumes_in_r²SCAN": "Cr +1.39 e and 7.6 Å³", "elastic_dipole_eV": {"r²SCAN": [53.2, 12.7, 20.2, 1.1, 0.0, 0.0], "HSE06": [53.7, 11.3, 20.9, 1.2, 0.0, 0.0], "PBEsol": [50.1, 9.9, 20.4, 0.8, 0.0, 0.0]}, "relaxation_volume_Å3": {"r²SCAN": 23.1, "HSE06": 23.0, "PBEsol": 22.1}, "relaxation_volume_with_the_Fermi_level_at_the_conduction_band_Å3": {"r²SCAN": 21.2, "HSE06": 20.1, "PBEsol": 19.8}}, "hop": {"largest_moves_between_its_ends": "La by (0.0, 0.3, -0.5) Å", "barrier_eV": {"r²SCAN": 2.04, "HSE06": 2.05, "PBEsol": 1.79}, "migration_dipole_eV": {"r²SCAN": [32.5, -8.0, -6.0, 1.1, 0.0, 0.0], "HSE06": [32.8, -9.5, -6.9, 1.2, 0.0, 0.0], "PBEsol": [31.2, -9.0, -6.2, 0.8, 0.0, 0.0]}, "migration_volume_Å3": {"r²SCAN": 5.1, "HSE06": 4.6, "PBEsol": 4.6}, "slopes_of_the_barrier": {"meV_per_%_of_biaxial_strain": {"(0 0 1)": {"r²SCAN": -271, "HSE06": -265, "PBEsol": -252}}, "meV_per_%_of_strain_under_uniaxial_stress": {"[1 0 0]": {"r²SCAN": -368, "HSE06": -381, "PBEsol": -375}, "[1 1 0], [0 1 0]": {"r²SCAN": 93, "HSE06": 103, "PBEsol": 139}}}, "classical_rates_with_an_assumed_prefactor_of_1e13_per_s": {"at_400_°C": {"log10_of_hops_per_s": {"r²SCAN": -2.3, "HSE06": -2.4, "PBEsol": -0.4}, "factor_at_1_GPa_of_pressure": {"r²SCAN": 0.57, "HSE06": 0.61, "PBEsol": 0.61}, "range_of_the_methods_in_decades": 2.0}}}, "agreement_of_the_methods": "Each of the defect's volumes and slopes has 3 methods. Of the 8 that aren't close to zero, they agree on every sign, and their range is a median 6% of the largest size.", "series_in_r²SCAN": {"hydrostatic_pressure": {"volume_change_%": [-1.5, 0.0, 1.5], "pressure_GPa": [3.11, 0.0, -2.89], "lowest_form": {"mean_distance_from_Cr_to_its_4_nearest_O_Å": [1.91, 1.915, 1.921]}, "saddle": {"mean_distance_from_Cr_to_its_5_nearest_O_Å": [1.985, 1.989, 1.994]}, "barrier_eV": [2.136, 2.037, 1.944]}, "biaxial_strain_on_(0 0 1)": {"strain_%": [-2.0, -1.0, 0.0, 1.0, 2.0], "stress_GPa": [-9.87, -4.75, 0.0, 4.41, 8.51], "volume_change_per_unit_strain": 1.56, "lowest_form": {"mean_distance_from_Cr_to_its_4_nearest_O_Å": [null, null, 1.915, 1.921, 1.927]}, "saddle": {"mean_distance_from_Cr_to_its_5_nearest_O_Å": [null, 1.986, 1.989, 1.994, 1.998]}, "barrier_eV": [null, null, 2.037, 1.775, 1.533]}, "uniaxial_stress_along_[1 0 0]_unless_another_is_named": {"strain_%": [-1.0, 0.0, 1.0], "stress_GPa": [-2.92, 0.0, 3.09], "volume_change_per_unit_strain": 0.35, "lowest_form": {"direction": ["[1 1 0]", null, "[1 0 0]"], "mean_distance_from_Cr_to_its_4_nearest_O_Å": [1.911, 1.915, 1.916]}, "saddle": {"direction": ["[1 1 0]", null, "[1 0 0]"], "mean_distance_from_Cr_to_its_5_nearest_O_Å": [1.988, 1.989, 1.989]}, "barrier_eV": [2.038, 2.037, 1.767]}}, "run_times": ["r²SCAN relaxation and search for lower states of the perfect supercell, in the DFT code (160 atoms): 339 s on 8 vCPUs (AMD EPYC).", "r²SCAN relaxation and search for lower states, in the DFT code (161 atoms): 466 s on 8 vCPUs (AMD EPYC 9755).", "r²SCAN relaxations and searches for lower states under strain of the perfect supercell, in the DFT code, 4 runs (160 atoms): 477 to 950 s each on 8 vCPUs (AMD EPYC).", "r²SCAN relaxations and searches for lower states under strain, in the DFT code (161 atoms): 3,180 s on 8 vCPUs (AMD EPYC 9755).", "r²SCAN saddle search and search for lower states, in the DFT code (161 atoms): 2,465 s on 8 vCPUs (AMD EPYC 9755).", "r²SCAN saddle searches and searches for lower states under strain, in the DFT code (161 atoms): 6,080 s on 8 vCPUs (AMD EPYC 9755).", "HSE06 relaxation and search for lower states of the perfect supercell, in the DFT code (160 atoms): 37 s on one H200.", "HSE06 relaxation and search for lower states, in the DFT code (161 atoms): 43 s on one H100.", "HSE06 saddle search and search for lower states, in the DFT code (161 atoms): 39 s on one H100.", "PBEsol relaxation and search for lower states of the perfect supercell, in the DFT code (160 atoms): 165 s on 8 vCPUs (AMD EPYC).", "PBEsol relaxation and search for lower states, in the DFT code (161 atoms): 268 s on 8 vCPUs (AMD EPYC 9755).", "PBEsol saddle search and search for lower states, in the DFT code (161 atoms): 314 s on 8 vCPUs (AMD EPYC 9755)."]}